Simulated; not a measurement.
{"formula": "NiSi", "space_group": "Pnma", "property": "the elastic constants, and the bulk, shear and Young's moduli, in a hybrid", "method": {"name": "small strains in a hybrid, starting from the crystal as relaxed in HSEsol", "program": "dft", "run_in": "HSEsol", "as_run": ["The DFT code strained the relaxed crystal in HSEsol. Its stresses are corrected for a coarse k-mesh by runs of r²SCAN. r²SCAN has next to no gap there, so that correction is rough."], "in_general": "The crystal is strained slightly along each independent direction, in the hybrid that relaxed it and its own magnetic order. Each cell's atoms are relaxed on a coarse k-mesh, and r²SCAN's change of stress on a fine one corrects for that, except in a magnetic or correlated insulator, or where a strain nearly closes r²SCAN's gap. The moduli are Hill's means at 0 K. The DFT code relaxes the crystal and each strained cell's atoms, and gives the stresses. Our own scripts combine them and fit the constants.", "caveats": ["Those differ slightly, which adds to the error of any difference between the runs, and can by itself fail a check."]}, "caution": "Some of these results are doubtful; see the notes after them.", "values": {"bulk_modulus_in_GPa": 197, "shear_modulus_in_GPa": 98, "Young's_modulus_in_GPa": 253}, "structure": {"cell": {"a": 5.057, "b": 3.34, "c": 5.458}, "sites": [["Ni", "4c", 0.0086, 0.25, 0.1867], ["Si", "4c", 0.1796, 0.25, 0.5883]], "relaxed_in": "HSEsol", "starting_structure": "a measured one from the Crystallography Open Database"}, "notes_on_the_results": {"notes": ["The DFT code strained the relaxed crystal in HSEsol. Its stresses are corrected for a coarse k-mesh by runs of r²SCAN. r²SCAN has next to no gap there, so that correction is rough.", "Elastic constants in GPa (atoms relaxed under strains of about 2%, x along a and y in the plane of a and b): C₁₁ = 318, C₁₂ = 190, C₁₃ = 104, C₂₂ = 269, C₂₃ = 177, C₃₃ = 269, C₄₄ = 137, C₅₅ = 156, C₆₆ = 153.", "A polycrystal, by Hill's mean: bulk modulus 197 GPa, shear modulus 98.3 GPa, Young's modulus 253 GPa, Poisson's ratio 0.29. The crystal is so anisotropic that the mean is only a rough guide, since Reuss's and Voigt's bounds put the shear modulus between 81.7 and 115 GPa.", "With 250 k-points on the coarse mesh in place of 128, the bulk and shear moduli are 197 and 102 GPa, and single strains' stiffnesses move by up to 16%.", "Held at the hybrid's lattice and not its own, and with its atoms relaxed, r²SCAN gives a bulk modulus of 208 GPa and a shear modulus of 97.1 GPa."], "on_the_method": {"caveats": ["With 250 k-points on the coarse mesh in place of 128, the bulk and shear moduli are 197 and 102 GPa, and single strains' stiffnesses move by up to 16%."]}}, "run_times": {"this_calculation": ["r²SCAN relaxation in a fixed cell for the elastic constants, 7 runs (8 atoms, 3,640 k-points): from 84 s (4 steps) to 2.7 min (5 steps) on 16 vCPUs, summing to 15 min.", "HSEsol relaxation in a fixed cell for the elastic constants, 6 runs (8 atoms, 128 k-points): from 64 s (3 steps) to 1.8 min (4 steps) on 16 vCPUs, summing to 9.1 min.", "r²SCAN single point for the elastic constants, 12 runs (8 atoms): from 3 s (128 k-points) to 5 s (250 k-points) on 4 vCPUs (AMD EPYC), summing to 53 s.", "r²SCAN single point for the elastic constants, 6 runs (8 atoms, 3,640 k-points): 18 to 32 s each on 16 vCPUs (AMD EPYC), summing to 2.4 min.", "HSEsol single point for the elastic constants, 6 runs (8 atoms, 250 k-points): 54 s to 1.7 min each on 16 vCPUs, summing to 7.1 min.", "Together these used 8.9 vCPU-hours."]}}